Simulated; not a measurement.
{"material": "Ta₅Si₃ on AlN(0001)", "family": "contacts to nitride semiconductors", "design": {"semiconductor": "AlN", "face": "(0001)", "contact": "Ta5Si3"}, "name": "Ta₅Si₃ on AlN(0001)", "semiconductor": "AlN", "semiconductor_face": "(0001)", "contact": "Ta5Si3", "contact_structure": "relaxed from COD 1528331", "contact_space_group": "I4/mcm", "spin": "none, so any magnetic order is left out", "terminating_element": null, "segregated_element": null, "method": "Periodic cells of alternating semiconductor and contact, each with two interfaces and its own orientation of the contact, which takes the strain. The learned potential PET-MAD chose each cell's endings and arrangement. Our DFT code then relaxed all but the semiconductor's middle in r²SCAN (PAW, 480 eV). A barrier joins r²SCAN's Fermi level to the bulk's HSE06 band edges through the electrostatic potential in that middle, with spin–orbit coupling in the valence edge. It is the named face's, and the interface energy is the mean of that face's and the opposite one's. The interface energy is against the bulk semiconductor and the strained contact, whose strain energy is the learned potential's, at the chemical potentials given, which are in the middle of any range that is left free, and against the pure element for any added atoms. That with no reservoir has each cell at the potentials that favour it least, of those that the two crystals allow. A relaxation has settled once its forces are under 0.12 eV/Å and the next step promises under 0.03 eV, or once they are under 0.35 eV/Å and two steps have gained under 0.03 eV.", "check_against_measurements": {"summary": "This method failed its comparison with measurements on such contacts. Against published electron barriers of 13 contacts on GaN and AlN, it was 1.16 eV off (root mean square), though studies of n-type and p-type layers differ by more than that among themselves. Within one study, the difference between two contacts was 1.00 eV off, which is worse than the 0.42 eV of predicting none. AlGaN₂, BN, most compounds and interface energies are unchecked. That comparison came before the search was made to favour stoichiometric faces, and a rerun of most of its cases was still worse than predicting none. The calculated gaps of GaN and AlN are 3.15 and 5.61 eV, against a measured 3.43 (Liu et al., MRS Proceedings) and 6.02 (Physical Review B 82, 075208, 2010). So these values are this method's, and aren't known to be a real contact's.", "properties": {}}, "notes": ["with one cell, the barrier is that of the arrangement found, and another search could give a different one", "on this polar face the barrier is rough, as the potential's slope in the semiconductor's middle is followed in a straight line to the face", "every interface is clean and at 0 K; the search lets the outer 3 to 4 Å of each crystal mix, which for a reactive metal can take up most or all of the contact, as that may be only 11 Å thick", "the search is short and can miss the lowest arrangement, and the barriers have no image lowering or band bending", "the k-mesh is shifted to leave out the zone's centre, so states at a band's very edge aren't sampled; a negative barrier means that the Fermi level lies in the band, and its size is rough", "VASP supplied the band edges' small steps from the k-mesh to the true extrema, and the spin–orbit shift", "in choosing the cells, any more or less N than a stoichiometric face has was priced at whichever end of the semiconductor's range of chemical potentials favours it least", "the search could add or remove outer atoms, so the element that meets the contact needn't be the one that usually ends this face"], "electron_barrier_eV": 2.56, "hole_barrier_eV": 3.05, "hse06_band_gap_eV": 5.61, "interface_energy_J_per_m2": 2.85, "interface_energy_with_no_reservoir_J_per_m2": 2.91, "values_are": "means over the cells", "cells_without_a_result": 0, "barrier_standard_error_eV": 0.27, "barrier_standard_error_is": "from the 0.27 eV by which such a contact's cells usually scatter", "chemical_potentials_against_the_elements_eV": {"Al": -1.63, "N": -1.63, "Ta": -0.53, "Si": -0.89}, "cells": [{"contact_face": "(103)", "contact_strains_percent": [-4.8, -6.0], "area_angstrom2": 66.8, "formula": "Al72N72Si21Ta34", "electron_barrier_eV": 2.56, "hole_barrier_eV": 3.05, "interface_energy_J_per_m2": 2.85, "rough_electron_barrier_at_the_opposite_face_eV": 2.4, "k_mesh": [4, 4, 1], "largest_force_eV_per_angstrom": 0.092, "relaxation_settled": true, "thickest_mixed_layer_angstrom": 0.0, "contact_atoms": 55, "contact_atoms_over_3.6_angstrom_from_the_semiconductors": 37, "structure_from_the_learned_potential": {"lattice_angstrom": [[-6.212, 0.0, 0.0], [3.106, -10.759, 0.0], [1.371, -3.276, 35.522]], "species": ["Ta", "Ta", "Si", "Si", "Ta", "Ta", "Ta", "Si", "Ta", "Ta", "Ta", "Ta", "Si", "Si", "Ta", "N", "N", "N", "N", "N", "N", "N", "N", "Al", "Al", "Al", "Al", "Al", "Al", "Al", "Al", "N", "N", "N", "N", "N", "N", "N", "N", "Al", "Al", "Al", "Al", "Al", "Al", "Al", "Al", "N", "N", "N", "N", "N", "N", "N", "N", "Al", "Al", "Al", "Al", "Al", "Al", "Al", "Al", "N", "N", "N", "N", "N", "N", "N", "N", "Al", "Al", "Al", "Al", "Al", "Al", "Al", "Al", "N", "N", "N", "N", "N", "N", "N", "N", "Al", "Al", "Al", "Al", "Al", "Al", "Al", "Al", "N", "N", "N", "N", "N", "N", "N", "N", "Al", "Al", "Al", "Al", "Al", "Al", "Al", "Al", "N", "N", "N", "N", "N", "N", "N", "N", "Al", "Al", "Al", "Al", "Al", "Al", "Al", "Al", "N", "N", "N", "N", "N", "N", "N", "N", "Al", "Al", "Al", "Al", "Al", "Al", "Al", "Al", "N", "N", "N", "N", "N", "N", "N", "N", "Al", "Al", "Al", "Al", "Al", "Al", "Al", "Al", "Si", "Si", "Ta", "Ta", "Si", "Ta", "Si", "Ta", "Ta", "Si", "Ta", "Ta", "Si", "Ta", "Si", "Ta", "Ta", "Ta", "Si", "Ta", "Si", "Ta", "Si", "Ta", "Ta", "Ta", "Si", "Ta", "Si", "Ta", "Si", "Ta", "Ta", "Ta", "Si", "Ta", "Si", "Ta", "Si", "Ta"], "cartesian_positions_angstrom": [[-1.577, -0.566, -14.789], [-0.539, -3.289, -14.357], [-0.86, -10.544, -14.237], [-4.616, -4.709, -14.121], [-3.548, -7.024, -14.078], [-3.557, -2.362, -13.788], [-0.412, -6.232, -13.544], [2.397, -9.407, -13.36], [-5.789, -0.704, -12.531], [-1.492, -8.533, -12.546], [-2.65, -4.848, -12.439], [0.43, -10.669, -12.126], [1.056, -7.974, -12.132], [-1.581, -2.36, -12.053], [0.884, -3.63, -11.918], [-1.586, -8.107, -10.428], [-3.063, -5.322, -10.408], [0.051, -5.243, -10.36], [-6.156, -0.072, -10.342], [1.506, -8.026, -10.33], [-1.581, -2.71, -10.184], [-3.046, -0.035, -10.148], [-4.755, -2.758, -10.092], [-1.497, -6.269, -9.836], [-3.121, -9.004, -9.779], [1.572, -6.209, -9.77], [-0.045, -8.944, -9.67], [-4.649, -0.94, -9.624], [-3.143, -3.587, -9.609], [-1.47, -0.914, -9.59], [-0.092, -3.61, -9.43], [-1.541, -6.281, -7.9], [-3.116, -8.973, -7.87], [1.565, -6.264, -7.859], [-0.009, -8.953, -7.807], [-4.652, -0.898, -7.749], [-3.106, -3.591, -7.745], [-1.532, -0.902, -7.734], [-0.032, -3.597, -7.629], [-1.572, -8.062, -7.218], [1.558, -8.06, -7.217], [-3.091, -5.399, -7.197], [0.006, -10.748, -7.165], [0.001, -5.423, -7.164], [-3.092, -10.744, -7.155], [-4.659, -2.688, -7.122], [-1.58, -2.682, -7.085], [-1.561, -8.066, -5.318], [-3.101, -5.391, -5.302], [-4.657, -2.691, -5.252], [1.556, -8.068, -5.317], [-0.0, -5.403, -5.282], [-1.564, -2.686, -5.231], [-3.104, 0.008, -5.281], [0.004, 0.01, -5.275], [-3.107, -8.96, -4.677], [1.558, -6.285, -4.676], [-0.002, -3.596, -4.669], [-0.002, -8.958, -4.686], [-1.555, -6.285, -4.671], [-3.111, -3.597, -4.659], [-4.655, -0.892, -4.666], [-1.553, -0.886, -4.662], [-3.106, -8.966, -2.781], [1.553, -6.276, -2.781], [0.0, -3.586, -2.781], [0.0, -8.966, -2.781], [-1.553, -6.276, -2.781], [-3.106, -3.586, -2.781], [-4.659, -0.897, -2.781], [-1.553, -0.897, -2.781], [-1.553, -8.069, -2.193], [-3.106, -5.38, -2.193], [-4.659, -2.69, -2.193], [1.553, -8.069, -2.193], [0.0, -5.38, -2.193], [-1.553, -2.69, -2.193], [-3.106, 0.0, -2.193], [0.0, 0.0, -2.193], [-1.553, -8.069, -0.294], [-3.106, -5.38, -0.294], [-4.659, -2.69, -0.294], [1.553, -8.069, -0.294], [0.0, -5.38, -0.294], [-1.553, -2.69, -0.294], [-3.106, 0.0, -0.294], [0.0, 0.0, -0.294], [-3.106, -8.966, 0.294], [1.553, -6.276, 0.294], [0.0, -3.586, 0.294], [0.0, -8.966, 0.294], [-1.553, -6.276, 0.294], [-3.106, -3.586, 0.294], [-4.659, -0.897, 0.294], [-1.553, -0.897, 0.294], [-3.106, -8.966, 2.193], [1.553, -6.276, 2.193], [0.0, -3.586, 2.193], [0.0, -8.966, 2.193], [-1.553, -6.276, 2.193], [-3.106, -3.586, 2.193], [-4.659, -0.897, 2.193], [-1.553, -0.897, 2.193], [-1.553, -8.069, 2.781], [-3.106, -5.38, 2.781], [-4.659, -2.69, 2.781], [1.553, -8.069, 2.781], [0.0, -5.38, 2.781], [-1.553, -2.69, 2.781], [-3.106, 0.0, 2.781], [0.0, 0.0, 2.781], [-1.549, -8.064, 4.683], [-3.103, -5.376, 4.695], [-4.664, -2.702, 4.681], [1.557, -8.062, 4.701], [-0.001, -5.378, 4.698], [-1.555, -2.695, 4.691], [-3.106, 0.001, 4.7], [-0.002, 0.001, 4.682], [-3.094, -8.966, 5.246], [1.556, -6.261, 5.269], [-0.003, -3.585, 5.28], [-0.002, -8.957, 5.253], [-1.553, -6.274, 5.266], [-3.112, -3.582, 5.272], [-4.668, -0.914, 5.243], [-1.547, -0.906, 5.257], [-4.677, -0.929, 7.135], [-3.077, -8.964, 7.158], [-1.542, -0.909, 7.173], [-3.12, -3.574, 7.189], [-0.001, -8.948, 7.185], [1.561, -6.252, 7.197], [-1.553, -6.283, 7.188], [-0.012, -3.585, 7.207], [-3.13, -0.025, 7.641], [1.586, -8.062, 7.676], [-6.192, -0.003, 7.714], [-0.014, -5.374, 7.758], [-1.572, -2.701, 7.767], [-3.084, -5.353, 7.765], [-1.556, -8.057, 7.758], [-4.67, -2.691, 7.802], [-3.162, -0.034, 9.503], [1.612, -8.066, 9.589], [-3.086, -10.75, 9.617], [-3.056, -5.353, 9.677], [-0.023, -5.394, 9.692], [-1.608, -2.704, 9.735], [-4.698, -2.698, 9.753], [-1.537, -8.065, 9.804], [0.073, -9.0, 10.037], [-1.574, -0.861, 10.064], [1.574, -6.277, 10.129], [-3.131, -9.001, 10.31], [-0.045, -3.603, 10.323], [-4.675, -0.875, 10.371], [-1.56, -6.242, 10.395], [-3.176, -3.588, 10.47], [0.632, -10.314, 12.108], [-4.248, -5.424, 12.397], [-1.25, -8.618, 12.525], [-1.309, -1.758, 12.798], [-0.883, -4.379, 12.849], [1.813, -7.866, 12.901], [-3.237, -10.204, 12.934], [-4.296, -0.876, 13.346], [-3.221, -3.582, 13.628], [0.623, -2.926, 13.992], [-2.278, -6.196, 14.037], [0.913, -9.925, 14.63], [-0.166, -7.617, 14.654], [0.86, -5.306, 14.703], [-2.501, -1.667, 15.029], [-2.284, -9.034, 15.09], [-0.182, -0.976, 15.457], [-1.15, -3.614, 15.827], [-4.093, -0.269, 15.903], [1.897, -7.344, 16.244], [-3.268, -5.016, 16.266], [-4.368, -2.719, 16.406], [2.16, -9.802, 16.812], [-1.163, -6.417, 16.805], [-0.16, -9.098, 17.219], [-2.29, -1.014, 17.618], [-2.464, -8.389, 17.647], [0.903, -4.723, 17.996], [-0.186, -2.42, 18.079], [-5.32, -0.098, 18.188], [0.647, -7.16, 18.515], [-2.302, -3.832, 18.558], [-3.265, -6.474, 18.98], [1.952, -9.156, 19.342], [-0.955, -5.785, 19.423], [-4.371, -2.106, 19.758], [-0.146, -10.568, 19.796], [-1.186, -8.253, 19.883], [-4.086, -4.555, 20.332], [-1.154, -1.242, 20.297]]}, "structure_relaxed_in_r2scan": {"lattice_angstrom": [[-6.212, 0.0, 0.0], [3.106, -10.759, 0.0], [1.412, -3.323, 35.613]], "species": ["Ta", "Ta", "Si", "Si", "Ta", "Ta", "Ta", "Si", "Ta", "Ta", "Ta", "Ta", "Si", "Si", "Ta", "N", "N", "N", "N", "N", "N", "N", "N", "Al", "Al", "Al", "Al", "Al", "Al", "Al", "Al", "N", "N", "N", "N", "N", "N", "N", "N", "Al", "Al", "Al", "Al", "Al", "Al", "Al", "Al", "N", "N", "N", "N", "N", "N", "N", "N", "Al", "Al", "Al", "Al", "Al", "Al", "Al", "Al", "N", "N", "N", "N", "N", "N", "N", "N", "Al", "Al", "Al", "Al", "Al", "Al", "Al", "Al", "N", "N", "N", "N", "N", "N", "N", "N", "Al", "Al", "Al", "Al", "Al", "Al", "Al", "Al", "N", "N", "N", "N", "N", "N", "N", "N", "Al", "Al", "Al", "Al", "Al", "Al", "Al", "Al", "N", "N", "N", "N", "N", "N", "N", "N", "Al", "Al", "Al", "Al", "Al", "Al", "Al", "Al", "N", "N", "N", "N", "N", "N", "N", "N", "Al", "Al", "Al", "Al", "Al", "Al", "Al", "Al", "N", "N", "N", "N", "N", "N", "N", "N", "Al", "Al", "Al", "Al", "Al", "Al", "Al", "Al", "Si", "Si", "Ta", "Ta", "Si", "Ta", "Si", "Ta", "Ta", "Si", "Ta", "Ta", "Si", "Ta", "Si", "Ta", "Ta", "Ta", "Si", "Ta", "Si", "Ta", "Si", "Ta", "Ta", "Ta", "Si", "Ta", "Si", "Ta", "Si", "Ta", "Ta", "Ta", "Si", "Ta", "Si", "Ta", "Si", "Ta"], "cartesian_positions_angstrom": [[-1.629, -0.464, -14.858], [-0.604, -3.236, -14.358], [-0.901, -10.452, -14.208], [-4.648, -4.598, -14.128], [-3.617, -6.94, -14.074], [-3.589, -2.272, -13.788], [-0.463, -6.14, -13.517], [2.352, -9.325, -13.379], [-5.888, -0.669, -12.533], [-1.558, -8.447, -12.564], [-2.748, -4.858, -12.405], [0.486, -10.633, -12.151], [1.002, -7.912, -12.116], [-1.647, -2.367, -12.033], [0.934, -3.346, -11.919], [-1.603, -8.1, -10.402], [-3.063, -5.321, -10.368], [0.038, -5.28, -10.261], [-6.155, -0.051, -10.288], [1.496, -8.015, -10.321], [-1.565, -2.704, -10.162], [-3.047, -0.004, -10.166], [-4.721, -2.76, -10.018], [-1.5, -6.273, -9.831], [-3.134, -8.989, -9.785], [1.567, -6.203, -9.754], [-0.054, -8.928, -9.687], [-4.636, -0.923, -9.652], [-3.115, -3.598, -9.591], [-1.469, -0.905, -9.611], [-0.082, -3.64, -9.439], [-1.549, -6.289, -7.852], [-3.122, -8.97, -7.843], [1.573, -6.268, -7.816], [-0.012, -8.95, -7.794], [-4.645, -0.893, -7.739], [-3.096, -3.596, -7.71], [-1.536, -0.9, -7.726], [-0.028, -3.592, -7.614], [-1.575, -8.063, -7.218], [1.556, -8.06, -7.217], [-3.087, -5.403, -7.184], [0.007, -10.743, -7.177], [-0.0, -5.423, -7.177], [-3.09, -10.744, -7.172], [-4.655, -2.684, -7.142], [-1.573, -2.678, -7.094], [-1.56, -8.069, -5.302], [-3.1, -5.389, -5.278], [-4.655, -2.687, -5.249], [1.555, -8.07, -5.301], [0.001, -5.401, -5.273], [-1.561, -2.682, -5.223], [-3.102, 0.01, -5.274], [0.005, 0.009, -5.272], [-3.108, -8.962, -4.686], [1.557, -6.285, -4.684], [0.001, -3.595, -4.684], [-0.002, -8.959, -4.693], [-1.553, -6.285, -4.68], [-3.11, -3.594, -4.67], [-4.654, -0.891, -4.679], [-1.551, -0.884, -4.672], [-3.106, -8.966, -2.781], [1.553, -6.276, -2.781], [0.0, -3.586, -2.781], [0.0, -8.966, -2.781], [-1.553, -6.276, -2.781], [-3.106, -3.586, -2.781], [-4.659, -0.897, -2.781], [-1.553, -0.897, -2.781], [-1.553, -8.069, -2.193], [-3.106, -5.38, -2.193], [-4.659, -2.69, -2.193], [1.553, -8.069, -2.193], [0.0, -5.38, -2.193], [-1.553, -2.69, -2.193], [-3.106, 0.0, -2.193], [0.0, 0.0, -2.193], [-1.553, -8.069, -0.294], [-3.106, -5.38, -0.294], [-4.659, -2.69, -0.294], [1.553, -8.069, -0.294], [0.0, -5.38, -0.294], [-1.553, -2.69, -0.294], [-3.106, 0.0, -0.294], [0.0, 0.0, -0.294], [-3.106, -8.966, 0.294], [1.553, -6.276, 0.294], [0.0, -3.586, 0.294], [0.0, -8.966, 0.294], [-1.553, -6.276, 0.294], [-3.106, -3.586, 0.294], [-4.659, -0.897, 0.294], [-1.553, -0.897, 0.294], [-3.106, -8.966, 2.193], [1.553, -6.276, 2.193], [0.0, -3.586, 2.193], [0.0, -8.966, 2.193], [-1.553, -6.276, 2.193], [-3.106, -3.586, 2.193], [-4.659, -0.897, 2.193], [-1.553, -0.897, 2.193], [-1.553, -8.069, 2.781], [-3.106, -5.38, 2.781], [-4.659, -2.69, 2.781], [1.553, -8.069, 2.781], [0.0, -5.38, 2.781], [-1.553, -2.69, 2.781], [-3.106, 0.0, 2.781], [0.0, 0.0, 2.781], [-1.55, -8.067, 4.676], [-3.103, -5.38, 4.681], [-4.661, -2.701, 4.673], [1.556, -8.066, 4.69], [0.0, -5.381, 4.686], [-1.554, -2.698, 4.682], [-3.106, -0.002, 4.686], [0.0, -0.002, 4.674], [-3.096, -8.97, 5.259], [1.558, -6.265, 5.28], [0.001, -3.59, 5.287], [-0.002, -8.963, 5.265], [-1.554, -6.276, 5.278], [-3.111, -3.589, 5.283], [-4.664, -0.916, 5.259], [-1.547, -0.908, 5.265], [-4.671, -0.93, 7.144], [-3.085, -8.971, 7.158], [-1.543, -0.914, 7.161], [-3.118, -3.589, 7.183], [-0.002, -8.961, 7.175], [1.564, -6.259, 7.188], [-1.556, -6.284, 7.182], [-0.003, -3.594, 7.192], [-3.121, -0.031, 7.688], [1.577, -8.062, 7.705], [-6.196, -0.012, 7.744], [-0.011, -5.383, 7.783], [-1.566, -2.71, 7.779], [-3.086, -5.363, 7.811], [-1.556, -8.063, 7.772], [-4.664, -2.702, 7.824], [-3.141, -0.039, 9.545], [1.586, -8.06, 9.594], [-3.098, -10.75, 9.63], [-3.066, -5.366, 9.714], [-0.022, -5.4, 9.681], [-1.589, -2.721, 9.686], [-4.691, -2.701, 9.746], [-1.546, -8.076, 9.748], [0.056, -8.998, 10.082], [-1.565, -0.896, 10.148], [1.559, -6.278, 10.209], [-3.134, -8.986, 10.277], [-0.039, -3.606, 10.33], [-4.676, -0.888, 10.374], [-1.551, -6.268, 10.417], [-3.148, -3.569, 10.486], [0.627, -10.252, 12.169], [-4.391, -5.367, 12.474], [-1.271, -8.56, 12.596], [-1.309, -1.683, 12.877], [-0.867, -4.337, 12.836], [1.837, -7.808, 13.01], [-3.271, -10.141, 12.962], [-4.336, -0.792, 13.371], [-3.221, -3.557, 13.672], [0.623, -2.879, 14.013], [-2.29, -6.127, 14.074], [0.879, -9.862, 14.69], [-0.167, -7.536, 14.69], [0.87, -5.226, 14.838], [-2.526, -1.628, 15.073], [-2.29, -8.974, 15.136], [-0.201, -0.922, 15.506], [-1.16, -3.563, 15.904], [-4.114, -0.223, 15.958], [1.885, -7.286, 16.318], [-3.263, -4.971, 16.351], [-4.385, -2.678, 16.459], [2.146, -9.767, 16.886], [-1.151, -6.375, 16.844], [-0.176, -9.062, 17.287], [-2.319, -0.981, 17.7], [-2.48, -8.344, 17.723], [0.904, -4.684, 18.092], [-0.193, -2.379, 18.153], [-5.318, -0.06, 18.252], [0.642, -7.134, 18.589], [-2.316, -3.79, 18.629], [-3.274, -6.45, 19.072], [1.93, -9.14, 19.452], [-0.971, -5.75, 19.492], [-4.366, -2.084, 19.818], [-0.173, -10.554, 19.931], [-1.189, -8.224, 19.95], [-4.088, -4.529, 20.438], [-1.149, -1.19, 20.374]]}}], "notes_on_the_results": {"notes": ["the search could add or remove atoms at the chemical potentials given, as if from a reservoir, and the interface energy includes what that gained; had the two crystals been their only source, with pure elements left over, the same cells would give 2.91 J/m², or less if those elements reacted in turn"]}, "run_times": ["structure search with the learned potential PET-MAD (199 atoms): 833 s on 16 vCPUs (Intel Xeon).", "r²SCAN relaxation in our DFT code (199 atoms): 166 s on 16 vCPUs (AMD EPYC).", "r²SCAN single point in our DFT code (199 atoms): 1,096 s on 16 vCPUs (Intel Xeon)."]}